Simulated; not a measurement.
{"formula": "RuPdIn2", "space_group": "P4/mmm", "property": "band gap", "method": {"name": "HSE06, without phonons or spin–orbit coupling", "program": "dft", "known_error": "In our tests HSE06 closed several narrow gaps, of up to 0.3 eV, and an optical one of 0.75 eV. A zero can also be false where the real crystal has a lower symmetry."}, "values": {"band_gap_eV": 0.0, "band_gap_with_spin_orbit_eV": null}, "structure": {"cell": {"a": 3.262, "c": 6.338}, "sites": [["Ru", "1a", 0, 0, 0], ["Pd", "1b", 0, 0, 0.5], ["In", "2h", 0.5, 0.5, 0.242]], "relaxed_in": "r²SCAN", "starting_structure": "a calculated one from the Alexandria database"}, "ground_state": {"method": "r²SCAN", "program": "dft", "energy_above_hull_meV_per_atom": 68, "band_gap_eV": 0.0, "magnetic_order": "none"}, "notes_on_the_results": {"notes": ["HSE06 with spin–orbit coupling wasn't run, since so plain a metal would have no gap with it either."]}, "run_times": {"this_property": ["HSE06 single point with band energies (4 atoms, 216 k-points, bands at 12 k-points): 17 s on 16 vCPUs (Intel Xeon)."]}}